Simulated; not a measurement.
{"material": "amorphous SiO₂/largely crystalline HfO₂ with an oxide layer of 75% U and 25% Yb", "family": "dipole layers between amorphous silica and largely crystalline hafnia", "design": {"dopant": "U", "codopant": "Yb", "share": 25}, "added_cations_1e14_per_cm2": {"U": 5.44, "Yb": 1.81}, "method": "Learned potentials made this structure. NEP89 quenched the two films, and PET-MAD relaxed them, and then, with every mass set to 25 u, melted the middle of the stack at 5000 K, held it at 3200 K for 4.5 ps, cooled it to 1400 K in 9 ps and then to 100 K, and relaxed it. r²SCAN in VASP at 420 eV (PAW, Γ point, dipole correction) then relaxed it for up to 12 steps, towards 0.12 eV/Å. Atoms tagged 0 stayed where the potentials put them, and those tagged 2 moved as one body. A threshold shift is the vacuum step of a blank, which is the same stack with a layer of HfO₂, less this stack's. The learned potential is poor for open 4f shells, so it melted Lu in place of Yb, and only the DFT relaxation tells the two apart. There Yb is trivalent, with its 4f electrons held in the core, so their levels are left out of the gap. Our DFT code has no PAW file of Eu, Gd or Yb with 4f in the core, so VASP calculated these cells. The undoped ones are our DFT code's.", "check_against_measurements": "This method missed its check: for six elements, differences between mean shifts were 0.32 V off, where 0.25 was allowed and predicting no change gives 0.44. That supports a large change's direction, and not its size. The other quantities are unchecked. No measured shift was compared for U. No measured shift was compared for Yb.", "limits": "There is no silicon channel, gate metal or fixed charge, and the layer was put at the interface by hand. The potentials have no explicit long-range electrostatics. PET-MAD's energies favour large dipoles more than r²SCAN's do, so it probably exaggerates differences between layers. The slab's free faces can set its gap. The melt's height is fixed by an assumed volume for each oxide, which the added thickness mostly repeats.", "note": "This is one small glass. Its step scatters from glass to glass by 0.6 to 1.2 V, depending on the layer, so only the mean of many is a prediction. A state's shares are of its weight inside VASP's PAW spheres, and another division would give other shares.", "zero_of_the_shifts": "The blank only adds HfO₂ to HfO₂, which should shift nothing, yet its vacuum step lies 0.26 ± 0.05 V from that of the stack with no layer, for an unknown cause. So the zero of these shifts is unsure by about that much, and those from the blank were mostly more negative than the measured ones. This layer's mean shift is negative from the blank and positive from the stack with no layer, so the calculation doesn't show which way it moves a threshold.", "threshold_shift_of_all_cells_V": {"mean": -0.079, "standard_error": 0.065, "cells": 127, "mean_from_the_stack_with_no_layer": 0.186}, "r2SCAN": {"vacuum_step_hafnia_less_silica_eV": -2.59, "slab_gap_eV": 0.626, "highest_filled_state_shares": {"Si": 0.01, "O": 0.95, "Hf": 0.0, "U": 0.01, "Yb": 0.03}, "lowest_empty_state_shares": {"Si": 0.0, "O": 0.02, "Hf": 0.0, "U": 0.98, "Yb": 0.0}, "threshold_shift_V": 0.806, "largest_force_left_eV_per_angstrom": 0.305, "dopants": {"U": {"effective_coordination_number": 4.68, "oxygen_bond_angstrom": 2.031, "share_of_its_oxygens_on_Si": 0.22, "share_of_its_oxygens_on_Hf": 0.48}, "Yb": {"effective_coordination_number": 5.25, "oxygen_bond_angstrom": 2.191, "share_of_its_oxygens_on_Si": 0.55, "share_of_its_oxygens_on_Hf": 0.45}}, "Si_O_Si_bridges": 41, "oxygens_on_one_Si": 14, "O_O_bonds": 0}, "structure_from_the_learned_potentials": {"cell_angstrom": [10.5, 10.5, 31.0], "elements": "Si Si Si O O Si O Si O O O O O Si O Si O Si O O O Si O O Si O O O O O Si Si Si O Si Si O Si O O O O Si O Si O O O O O Si Si O O O Si Si O O O Si O O Si O O O O O O O O O O Hf O Hf Hf Hf O O Hf O O O O O O Hf Hf O Hf Hf O O Hf Hf O O Hf Hf Hf O O O Hf O Hf O Hf Hf O O O O O Hf O O Hf O O O O O O O O O O Hf O O O O O Hf O O Hf O O O Hf O O O U O O O Yb O Yb O U O O O O O O U O O O O O O U U O U", "tags": "01111111100001010101110111110010001100111110011111000000000100001001011121112222112112211221212212122121211122121112112211112121121122212122222111111111111111111111111111111", "positions_angstrom": [[6.223, 4.49, 6.865], [5.765, 4.279, 9.933], [8.247, 2.766, 10.806], [0.657, 3.694, 16.973], [8.671, 6.722, 13.601], [1.526, 5.174, 11.155], [1.132, 4.842, 9.61], [8.086, 7.841, 12.558], [3.769, 6.475, 17.09], [4.187, 0.811, 6.214], [7.568, 8.087, 6.316], [6.368, 3.982, 8.393], [7.666, 4.291, 6.117], [5.533, 9.399, 17.143], [9.73, 7.758, 7.797], [5.905, 9.534, 12.041], [4.166, 2.169, 8.408], [8.2, 1.978, 13.89], [9.373, 4.705, 8.051], [8.283, 2.164, 12.3], [1.889, 8.991, 11.517], [1.658, 7.417, 11.967], [4.89, 8.663, 6.669], [1.396, 7.686, 13.558], [5.77, 0.442, 14.515], [5.622, 5.885, 10.134], [5.241, 8.394, 11.068], [5.091, 10.469, 13.107], [3.679, 10.112, 8.508], [10.27, 10.38, 7.525], [7.448, 0.142, 9.633], [9.988, 9.17, 8.538], [6.169, 7.696, 7.125], [6.127, 0.39, 8.69], [6.228, 7.342, 10.264], [6.233, 3.089, 15.731], [9.416, 6.224, 5.767], [9.2, 7.764, 6.262], [9.634, 3.495, 10.414], [1.775, 3.85, 12.006], [5.988, 0.162, 18.049], [8.996, 1.398, 16.756], [1.4, 10.106, 10.349], [8.571, 9.499, 9.216], [10.389, 3.931, 9.064], [4.426, 3.655, 10.522], [8.168, 1.581, 9.715], [7.034, 3.796, 10.831], [0.048, 0.142, 11.183], [5.365, 9.832, 15.607], [9.216, 4.729, 6.421], [3.746, 9.859, 6.888], [6.428, 7.874, 8.748], [5.076, 3.48, 6.259], [2.205, 9.547, 6.347], [0.645, 10.102, 6.191], [0.906, 2.618, 6.522], [0.977, 9.071, 9.159], [0.717, 1.18, 5.719], [9.119, 6.449, 16.29], [3.995, 2.358, 6.788], [5.842, 6.102, 6.826], [2.51, 2.918, 6.396], [4.596, 0.791, 9.171], [4.635, 0.842, 10.754], [0.59, 2.769, 8.142], [10.373, 3.712, 5.845], [2.141, 0.97, 10.138], [10.183, 8.895, 5.496], [0.115, 4.75, 14.382], [7.063, 10.245, 11.159], [4.204, 8.894, 18.011], [9.828, 4.692, 23.682], [8.183, 5.973, 21.86], [5.23, 6.954, 18.641], [9.456, 0.308, 19.127], [1.079, 0.557, 23.975], [6.328, 8.465, 25.072], [2.824, 3.218, 25.074], [6.328, 9.939, 23.682], [1.173, 9.494, 18.034], [8.054, 4.913, 19.906], [6.327, 1.966, 23.489], [1.071, 0.823, 21.858], [4.39, 0.847, 21.984], [4.576, 1.922, 25.447], [1.077, 1.927, 25.447], [7.391, 0.609, 14.26], [0.504, 3.637, 18.987], [9.827, 3.22, 25.074], [2.829, 9.942, 23.688], [3.049, 5.126, 20.487], [6.324, 3.217, 25.073], [2.739, 6.349, 11.378], [1.078, 7.175, 25.447], [9.83, 8.469, 25.076], [10.067, 6.898, 21.16], [2.828, 1.969, 23.488], [4.168, 3.787, 21.599], [4.577, 0.555, 23.973], [4.575, 5.803, 23.967], [1.826, 7.381, 18.067], [6.33, 7.215, 23.485], [7.087, 5.918, 18.444], [8.073, 1.922, 25.445], [4.842, 10.34, 19.862], [4.502, 4.993, 19.018], [0.644, 10.431, 20.105], [8.078, 7.172, 25.44], [1.077, 5.808, 23.971], [5.659, 2.404, 21.405], [1.073, 4.369, 25.5], [1.942, 5.237, 18.672], [9.026, 3.379, 18.89], [1.266, 6.999, 16.172], [4.576, 4.363, 25.495], [8.443, 7.469, 17.888], [0.103, 9.5, 15.002], [9.833, 1.971, 23.49], [2.828, 8.467, 25.074], [1.56, 6.265, 21.68], [8.904, 9.179, 17.053], [6.779, 8.6, 13.117], [4.238, 1.838, 19.827], [8.076, 4.364, 25.496], [10.058, 5.123, 20.251], [9.83, 9.942, 23.687], [2.639, 4.08, 15.123], [6.164, 8.61, 19.578], [6.326, 4.689, 23.682], [2.723, 8.3, 21.512], [3.172, 7.242, 19.828], [4.579, 7.17, 25.44], [2.826, 7.218, 23.487], [9.838, 7.221, 23.488], [9.782, 1.695, 14.216], [8.076, 5.804, 23.969], [5.653, 6.451, 20.816], [2.824, 4.691, 23.685], [8.077, 0.553, 23.974], [4.58, 9.612, 25.499], [8.076, 9.614, 25.499], [1.08, 9.617, 25.504], [2.688, 1.921, 21.179], [6.633, 2.749, 17.224], [0.682, 8.648, 21.137], [1.249, 1.722, 19.326], [10.31, 0.14, 17.043], [7.669, 7.29, 11.088], [1.347, 1.378, 15.926], [4.661, 8.818, 21.613], [3.174, 2.27, 11.434], [8.047, 9.16, 21.959], [7.597, 1.651, 18.688], [0.016, 7.204, 18.669], [6.759, 7.951, 21.415], [8.496, 7.44, 19.956], [7.005, 3.391, 20.428], [0.409, 6.372, 11.631], [3.422, 2.745, 17.385], [6.438, 8.009, 17.178], [5.298, 1.924, 14.971], [10.338, 6.881, 14.798], [7.552, 3.206, 14.716], [6.553, 0.788, 20.52], [2.753, 10.05, 20.329], [1.741, 3.664, 20.746], [9.369, 8.89, 12.661], [1.726, 1.065, 13.169], [3.619, 4.485, 17.046], [0.942, 3.065, 15.012], [5.332, 4.436, 15.779], [0.282, 10.286, 13.158]]}, "structure_after_r2SCAN": {"cell_angstrom": [10.5, 10.5, 31.0], "elements": "Si Si Si O O Si O Si O O O O O Si O Si O Si O O O Si O O Si O O O O O Si Si Si O Si Si O Si O O O O Si O Si O O O O O Si Si O O O Si Si O O O Si O O Si O O O O O O O O O O Hf O Hf Hf Hf O O Hf O O O O O O Hf Hf O Hf Hf O O Hf Hf O O Hf Hf Hf O O O Hf O Hf O Hf Hf O O O O O Hf O O Hf O O O O O O O O O O Hf O O O O O Hf O O Hf O O O Hf O O O U O O O Yb O Yb O U O O O O O O U O O O O O O U U O U", "tags": "01111111100001010101110111110010001100111110011111000000000100001001011121112222112112211221212212122121211122121112112211112121121122212122222111111111111111111111111111111", "positions_angstrom": [[6.223, 4.49, 6.865], [5.787, 4.272, 9.925], [8.274, 2.744, 10.809], [1.137, 3.555, 16.946], [8.829, 6.637, 13.571], [1.568, 5.175, 11.147], [1.122, 4.855, 9.623], [8.258, 7.761, 12.516], [3.934, 6.356, 17.096], [4.187, 0.811, 6.214], [7.568, 8.087, 6.316], [6.368, 3.982, 8.393], [7.666, 4.291, 6.117], [5.901, 9.189, 17.138], [9.73, 7.758, 7.797], [6.055, 9.473, 12.092], [4.166, 2.169, 8.408], [8.348, 1.935, 13.889], [9.373, 4.705, 8.051], [8.37, 2.175, 12.317], [1.916, 8.998, 11.512], [1.783, 7.409, 11.967], [4.89, 8.663, 6.669], [1.647, 7.656, 13.582], [5.987, 0.323, 14.563], [5.721, 5.866, 10.188], [5.356, 8.342, 11.146], [5.243, 10.384, 13.179], [3.679, 10.112, 8.508], [10.27, 10.38, 7.525], [7.456, 0.146, 9.619], [9.988, 9.17, 8.538], [6.169, 7.696, 7.125], [6.127, 0.39, 8.69], [6.315, 7.325, 10.262], [6.476, 2.927, 15.856], [9.416, 6.224, 5.767], [9.2, 7.764, 6.262], [9.642, 3.508, 10.424], [1.805, 3.87, 12.034], [6.46, -0.1, 18.056], [9.281, 1.175, 16.761], [1.436, 10.103, 10.321], [8.571, 9.499, 9.216], [10.389, 3.931, 9.064], [4.403, 3.714, 10.478], [8.211, 1.567, 9.715], [7.006, 3.704, 10.843], [0.114, 0.167, 11.241], [5.655, 9.665, 15.629], [9.216, 4.729, 6.421], [3.746, 9.859, 6.888], [6.428, 7.874, 8.748], [5.076, 3.48, 6.259], [2.205, 9.547, 6.347], [0.645, 10.102, 6.191], [0.906, 2.618, 6.522], [0.977, 9.071, 9.159], [0.717, 1.18, 5.719], [9.332, 6.326, 16.208], [3.995, 2.358, 6.788], [5.842, 6.102, 6.826], [2.51, 2.918, 6.396], [4.596, 0.791, 9.171], [4.634, 0.871, 10.757], [0.59, 2.769, 8.142], [10.373, 3.712, 5.845], [2.142, 0.98, 10.122], [10.183, 8.895, 5.496], [0.34, 4.679, 14.457], [7.1, 10.265, 11.16], [4.6, 8.745, 18.078], [10.234, 4.485, 23.674], [8.521, 5.718, 21.866], [5.487, 6.734, 18.615], [9.85, 0.141, 19.124], [1.485, 0.35, 23.967], [6.734, 8.258, 25.064], [3.23, 3.012, 25.066], [6.734, 9.732, 23.675], [1.477, 9.22, 18.118], [8.475, 4.654, 19.893], [6.733, 1.76, 23.482], [1.489, 0.594, 21.869], [4.788, 0.648, 21.995], [4.982, 1.715, 25.439], [1.484, 1.72, 25.44], [7.595, 0.531, 14.25], [0.898, 3.446, 19.024], [10.234, 3.014, 25.067], [3.235, 9.735, 23.681], [3.456, 4.926, 20.505], [6.731, 3.011, 25.066], [2.801, 6.344, 11.283], [1.484, 6.968, 25.44], [10.237, 8.263, 25.068], [10.416, 6.668, 21.236], [3.234, 1.762, 23.481], [4.577, 3.528, 21.545], [4.984, 0.348, 23.966], [4.981, 5.597, 23.96], [2.05, 7.162, 18.05], [6.737, 7.009, 23.477], [7.376, 5.713, 18.541], [8.48, 1.716, 25.438], [5.22, 10.104, 19.845], [4.78, 4.784, 18.924], [1.053, 10.236, 20.11], [8.485, 6.965, 25.433], [1.483, 5.602, 23.964], [6.072, 2.15, 21.391], [1.48, 4.162, 25.493], [2.244, 5.047, 18.73], [9.432, 3.222, 18.795], [1.449, 6.867, 16.119], [4.982, 4.156, 25.488], [8.699, 7.227, 17.922], [0.204, 9.362, 14.98], [10.24, 1.764, 23.483], [3.234, 8.261, 25.066], [1.942, 6.064, 21.698], [9.167, 8.964, 17.115], [7.004, 8.568, 13.127], [4.65, 1.571, 19.821], [8.482, 4.158, 25.489], [10.444, 4.875, 20.336], [10.236, 9.735, 23.68], [2.917, 3.693, 14.984], [6.603, 8.294, 19.542], [6.733, 4.482, 23.674], [3.084, 8.091, 21.481], [3.489, 7.047, 19.792], [4.985, 6.963, 25.433], [3.232, 7.012, 23.48], [10.244, 7.014, 23.48], [9.954, 1.666, 14.173], [8.482, 5.597, 23.962], [5.778, 6.189, 20.88], [3.231, 4.484, 23.678], [8.484, 0.347, 23.967], [4.986, 9.405, 25.491], [8.482, 9.407, 25.492], [1.486, 9.41, 25.496], [3.103, 1.716, 21.178], [6.938, 2.589, 17.326], [1.045, 8.397, 21.045], [1.618, 1.531, 19.347], [10.587, -0.129, 17.049], [7.792, 7.268, 11.047], [1.457, 1.155, 15.952], [5.027, 8.644, 21.536], [3.205, 2.31, 11.376], [8.454, 8.746, 22.006], [7.971, 1.442, 18.698], [0.229, 6.836, 18.493], [7.066, 7.65, 21.398], [8.9, 7.169, 19.977], [7.497, 3.105, 20.471], [0.491, 6.376, 11.732], [3.704, 2.583, 17.447], [6.707, 7.742, 17.125], [5.532, 1.771, 15.115], [10.534, 6.78, 14.732], [7.738, 3.114, 14.802], [6.938, 0.522, 20.525], [3.125, 9.85, 20.332], [2.165, 3.456, 20.746], [9.575, 8.784, 12.601], [1.833, 1.063, 13.238], [3.771, 4.33, 17.016], [1.155, 2.907, 14.98], [5.545, 4.27, 15.925], [0.405, 10.226, 13.163]]}, "run_times": ["melt and quench of 2 cells with the learned potential PET-MAD, 64 runs (173 atoms): 2,969 to 5,810 s each on 4 vCPUs (AMD EPYC, Intel Xeon).", "r²SCAN relaxation in VASP, 127 runs (173 atoms): 1,730 to 6,597 s each on 16 vCPUs (AMD EPYC, Intel Xeon).", "HSE06 single point in VASP, 4 runs (173 atoms): 1,782 to 3,195 s each on 16 vCPUs (AMD EPYC, Intel Xeon).", "r²SCAN relaxation in VASP, with no result as it passed its time limit: 24,004 s on 16 vCPUs (Intel Xeon)."]}